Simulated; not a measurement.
{"formula": "YCu2P2", "space_group": "P-3m1", "property": "optical response and colour of a metal", "method": {"name": "r²SCAN", "program": "dft", "known_error": "In our tests on 21 metals, its reflectance near 633 nm missed the measured one by 4 percentage points in the median, but by 19 to 28 in copper, TiN and AuAl₂, and in an earlier test by 38 in VN."}, "notes": ["The spectrum is that of independent particles, without local fields or spin–orbit coupling. The free electrons' damping isn't calculated, but taken as 0.1 eV. The transitions between bands are smeared by 0.1 eV, and their lifetimes, which would smooth peaks and dips, are left out.", "A reflectance is a flat surface's at normal incidence, and the colour is that of its mirror reflection in daylight. They and ε are means over polarisations. The film is free-standing and has that mean ε, and the sunlight is AM1.5G. The sphere is far smaller than the wavelength, and a value for a range is a mean over photon energy. The dip is the lowest clear local minimum from 390 to 750 nm, and its place is only rough.", "r²SCAN puts the filled d bands of Cu too high, so any transitions from them begin too low, in a true metal by some tenths of an eV.", "The lowest plasmon is taken as the first energy at which ε₁ rises through zero with an ε₂ under 2, or under 5 if that zero is sharp. The strongest peak of energy loss can lie far higher. Over 8 eV ε₁ often grazes zero, so the plasmon can be many eV wide, and another zero could have counted. Its energy hasn't been tested against measurement."], "structure": {"cell": {"a": 3.893, "c": 6.408}, "sites": [["Y", "1a", 0, 0, 0], ["Cu", "2d", "1/3", "2/3", 0.3645], ["P", "2d", "1/3", "2/3", 0.7333]], "relaxed_in": "r²SCAN", "starting_structure": "a calculated one from the Alexandria database"}, "values": {"unscreened_plasma_energy_of_free_electrons_eV": 4.78, "least_unscreened_plasma_energy_over_polarisations_eV": 4.62, "polarisation_of_plasmon_and_onset": "none, as they are those of the mean ε", "lowest_plasmon_eV": 17.42, "interband_onset_eV": null, "reflectance_percent": {"450 nm": 30, "550 nm": 30, "633 nm": 30, "650 nm": 30}, "permittivity_at_633_nm": {"ε1": 2.8, "ε2": 6.7}, "dip_in_reflectance": {"wavelength_nm": 480, "reflectance_percent": 28}, "interband_ε2": {"0.5 eV": 19, "0.75 eV": 9.4, "1 eV": 5.6, "1.25 eV": 5.4, "1.5 eV": 7.0, "2 eV": 6.4, "3 eV": 8.0, "5 eV": 8.8}, "colour_CIELAB": {"L*": 62, "a*": -1, "b*": 0, "C*": 1}, "sunlight_absorbed_by_an_opaque_piece_percent": 54, "daylight_through_a_10_nm_film_percent": 50, "width_of_hyperbolic_range_eV": 0.0, "absorption_of_a_small_sphere_in_water_um2_per_um3": {"400 to 700 nm": 16, "700 to 1350 nm": 15}, "mean_interband_ε2_from_800_to_2500_nm": 8.0}, "ground_state": {"method": "r²SCAN", "program": "dft", "energy_above_hull_meV_per_atom": 0, "magnetic_order": "none"}, "notes_on_the_results": {"notes": ["The free electrons' plasma energy is 4.78 eV (4.9 across c and 4.6 along c). The mean ε₁ first rises through zero at 1.49 eV, but with an ε₂ of 7.6 that is too damped to count as a plasmon. The lowest zero that is sharp, or has little loss, is the plasmon at 17.42 eV.", "Up to 8 eV, the mean ε₂ of the transitions between bands has a local peak of 10 at 4.2 eV. It is already over 1 at 0.3 eV, the lowest energy that is looked at, so no onset is given. A clear window, in which it stays under 1 just above the plasmon, is looked for only where the plasmon lies under 5 eV.", "At 633 nm, depending on the polarisation, it reflects 28% across c and 33% along c, a contrast of 6 points by the unrounded values.", "Between 0.5 and 5 eV, a small sphere of it in water absorbs with its most prominent peak at 1.33 eV, where its cross-section for each volume is 19 μm² per μm³ and ε is −4.2 + 6.8i for the polarisation that absorbs most. By 5 eV that cross-section has risen further, to 46. The sphere's plasmon needs ε₁ near −3.5 and a small ε₂.", "From 1.33 eV to 1.72 eV, ε₁ is negative for one polarisation and positive for another, and that is the widest of several such stretches. But to count as hyperbolic it has to be larger in size than ε₂ in both, and no such range is 0.05 eV wide. Within that stretch it comes nearest at 1.44 eV, where ε is −2.0 + 7.1i across c and 2.1 + 7.9i along c."]}, "run_times": {"this_property": ["r²SCAN single point with independent-particle optics (5 atoms, 847 k-points, 31 empty bands): 6.2 min on 4 vCPUs (AMD EPYC)."]}}